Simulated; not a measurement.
{"formula": "Sc4Ni2Pd", "space_group": "R-3m", "property": "electric field gradients and quadrupole couplings", "method": {"name": "r²SCAN", "program": "our DFT code", "known_error": "In our tests on 74 crystals, none a known magnet or with a U, 83 quadrupole couplings lay typically 10% from the measured ones, but small ones can be far off, and in four salts with nearly degenerate d orbitals Fe's Mössbauer splittings were mostly 1.6 to 3 times too large."}, "notes": ["The gradients are for atoms at rest. Vzz is the tensor's principal value of largest size. A coupling is the size of eQVzz/h, for the isotope's tabulated quadrupole moment Q (Stone, IAEA, INDC(NDS)-0833, 2021). A site's number counts its element's sites in the structure's order.", "The gradient at Pd is what is left of large parts that cancel. In our repeats of gradients over 0.3 × 10²¹ V/m² that passed our other checks, our DFT code's and VASP's sizes differed by over a quarter at 3 of 36 sites of Pd and 12 of 55 of Pt.", "The gradient at Ni is less sure than the known error says. In our repeats of gradients over 0.3 × 10²¹ V/m² that passed our other checks, our DFT code's and VASP's sizes differed by over a quarter at 17 of 48 sites of Ni and 12 of 44 of Ir, against 4% of all others.", "The gradients are those of the magnetic state, whose order, uneven filling of the orbitals or slight distortion can give a site a gradient or an asymmetry that the structure's symmetry forbids. Where it makes a site's atoms differ, the largest is given. An NQR line leaves out the hyperfine field of that order, which would split it."], "caution": "Some of these results are doubtful; see the notes after them.", "values": {"sites": {"Sc1": {"Vzz_1e21_V_per_m2": -3.59, "asymmetry": 0.0, "Vzz_axis": "along c (along its bonds to Ni and Pd)", "isotope": "45Sc", "quadrupole_coupling_size_MHz": 19.1, "highest_NQR_line_MHz": 4.09}, "Sc2": {"Vzz_1e21_V_per_m2": 2.99, "asymmetry": 0.0, "Vzz_axis": "along c (towards a neighbouring Ni)", "isotope": "45Sc", "quadrupole_coupling_size_MHz": 15.9, "highest_NQR_line_MHz": 3.4}, "Ni": {"Vzz_1e21_V_per_m2": 0.45, "asymmetry": 0.0, "isotope": "61Ni", "quadrupole_coupling_size_MHz": 1.78, "highest_NQR_line_MHz": 0.89}, "Pd": {"Vzz_1e21_V_per_m2": -0.39, "asymmetry": 0.0, "isotope": "105Pd", "quadrupole_coupling_size_MHz": 6.2, "highest_NQR_line_MHz": 1.86}}}, "structure": {"cell": {"a": 4.498, "c": 21.64}, "sites": [["Sc", "6c", 0, 0, 0.1293], ["Sc", "6c", 0, 0, 0.3808], ["Ni", "6c", 0, 0, 0.2538], ["Pd", "3a", 0, 0, 0]], "relaxed_in": "r²SCAN", "starting_structure": "a calculated one from the Alexandria database"}, "ground_state": {"method": "r²SCAN", "program": "our DFT code", "energy_above_hull_meV_per_atom": 68, "magnetic_order": "ferromagnetic", "kind_of_order_is_decided_in_this_method": false}, "notes_on_the_results": {"notes": ["At Ni and Pd, a coarser mesh of k-points may change the gradient by up to a quarter, or by 0.04 × 10²¹ V/m² where it is small.", "The remaining notes are on the crystal's structure and ground state.", "The magnetic order is undecided, since the lowest states are too close to rank with confidence. DFT often gives a metal weak moments that the real one lacks, so this one's may not be real."]}, "run_times": {"this_property": ["Our DFT code, r²SCAN single point with electric field gradients, 2 runs (7 atoms, spin-polarised): 31 s (1,372 k-points) and 99 s (4,000 k-points) on 16 vCPUs (AMD EPYC)."]}}